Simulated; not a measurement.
{"material": "amorphous SiO₂/largely crystalline HfO₂ with an oxide layer of 50% Mg and 50% Po, at 10.9×10¹⁴ cations/cm²", "family": "thinner and thicker dipole layers between amorphous silica and largely crystalline hafnia", "design": {"dopant": "Mg", "codopant": "Po", "share": 50, "cations": 12}, "added_cations_1e14_per_cm2": {"Mg": 5.44, "Po": 5.44}, "method": "Learned potentials made this structure. NEP89 quenched the two films, and PET-MAD relaxed them, and then, with every mass set to 25 u, melted the middle of the stack at 5000 K, held it at 3200 K for 4.5 ps, cooled it to 1400 K in 9 ps and then to 100 K, and relaxed it. r²SCAN at 500 eV (PAW, Γ point, dipole correction) then relaxed it for up to 12 steps, towards 0.12 eV/Å. Atoms tagged 0 stayed where the potentials put them, and those tagged 2 moved as one body. The undoped stacks' and crystalline oxides' values were calculated beforehand in the DFT code, with the same PAW files. A threshold shift is the vacuum step of a blank, which is the same stack with a layer of HfO₂, less this stack's. The blank's layer has as many cations as this one. What HSE06 adds to the blank is taken from a blank with eight. No cell was tested for whether bonds still join the silica to the hafnia.", "check_against_measurements": "At this dose the method failed its check. With La, Al and Y, mean shifts from the blank were 0.37 V off, where predicting no shift gives 0.29, though the three came out in the measured order. From the stack with no layer, which wasn't the check's zero, they were 0.20 V off. The measured values were interpolated or scaled from other doses, and the other elements and quantities are unchecked at this one. Measured with Mg alone, in other stacks: −0.2 V (Ritzenthaler et al., ICICDT 2015) and −0.5 V (Sato et al., VLSI Symposium 2008), both at unknown doses. No measured shift was compared for Po.", "limits": "There is no silicon channel, gate metal or fixed charge, and the layer was put at the interface by hand. The potentials have no explicit long-range electrostatics. PET-MAD's energies favour large dipoles more than r²SCAN's do, so it probably exaggerates differences between layers. The slab's free faces can set its gap. The melt's height is fixed by an assumed volume for each oxide, which the added thickness mostly repeats.", "note": "This is one small glass. Its step scatters from glass to glass by 0.6 to 1.2 V, depending on the layer, so only the mean of many is a prediction. A state's shares are as the DFT code divides it among the atoms, and another division would give other shares.", "zero_of_the_shifts": "The blank only adds HfO₂ to HfO₂, which should shift nothing, yet its vacuum step lies 0.41 ± 0.05 V from that of the stack with no layer, for an unknown cause. So the zero of these shifts is unsure by about that much, and those from the blank were mostly more negative than the measured ones.", "threshold_shift_of_all_cells_V": {"mean": -0.661, "standard_error": 0.072, "cells": 127, "mean_from_the_stack_with_no_layer": -0.252}, "r2SCAN": {"vacuum_step_hafnia_less_silica_eV": -0.857, "slab_gap_eV": 2.922, "highest_filled_state_shares": {"O": 0.95, "Si": 0.0, "Hf": 0.05, "Po": 0.0, "Mg": 0.0}, "lowest_empty_state_shares": {"O": 0.47, "Si": 0.01, "Hf": 0.06, "Po": 0.44, "Mg": 0.01}, "threshold_shift_V": -0.489, "largest_force_left_eV_per_angstrom": 0.569, "dopants": {"Mg": {"effective_coordination_number": 4.32, "oxygen_bond_angstrom": 2.015, "share_of_its_oxygens_on_Si": 0.43, "share_of_its_oxygens_on_Hf": 0.48}, "Po": {"effective_coordination_number": 3.68, "oxygen_bond_angstrom": 2.091, "share_of_its_oxygens_on_Si": 0.5, "share_of_its_oxygens_on_Hf": 0.45}}, "Si_O_Si_bridges": 39, "oxygens_on_one_Si": 19, "O_O_bonds": 0}, "HSE06_on_that_structure": {"vacuum_step_hafnia_less_silica_eV": -0.898, "slab_gap_eV": 3.851}, "structure_from_the_learned_potentials": {"cell_angstrom": [10.5, 10.5, 30.0], "elements": "O Si Si Si O O O Si O O O O O O O Si O O Si Si O O Si O O Si O O Si O Si O Si O Si O O O Si O O O O O Si Si O O O Si O O O O Si O O Si O O O O O Si O Si O Si Si Si O O O O Hf O O O Hf Hf O Hf O Hf Hf O O Hf O O O O Hf O O O O Hf Hf O O O Hf O O Hf O O O O Hf O Hf Hf O O Hf Hf Hf O O O O O O O O O Hf O O Hf Hf Hf Hf O O O O Hf O O O O O O Po Po O O O O O Mg O O Mg Po Mg Po O Mg O Mg O O O O O O Po Po Mg O", "tags": "000101011001010100111011011100010111100000010000100101010111101011000101121212111112222212121112122222221121222112121211212212111121221211222111111111111111111111111111111111", "positions_angstrom": [[7.743, 0.365, 5.563], [9.655, 6.299, 8.181], [7.18, 1.645, 6.438], [8.575, 5.472, 10.883], [1.966, 5.513, 5.765], [2.773, 4.044, 9.673], [10.245, 7.582, 7.396], [2.004, 8.948, 10.241], [1.242, 10.257, 10.87], [6.762, 8.245, 5.368], [7.498, 1.3, 8.016], [9.64, 1.222, 10.257], [8.402, 5.485, 7.531], [6.108, 10.178, 12.745], [0.429, 5.288, 8.103], [8.32, 2.667, 14.094], [3.124, 0.401, 6.789], [3.268, 7.054, 7.527], [7.418, 5.582, 13.684], [2.28, 3.71, 11.188], [6.046, 8.134, 11.164], [9.973, 4.476, 5.811], [4.552, 7.586, 10.982], [1.098, 7.253, 13.175], [5.882, 6.712, 7.356], [0.761, 6.542, 11.766], [7.345, 5.839, 12.057], [7.161, 10.226, 10.169], [1.796, 0.036, 7.659], [5.55, 1.588, 6.238], [4.544, 6.226, 8.114], [0.688, 7.76, 16.689], [3.195, 3.532, 8.206], [9.071, 6.492, 9.662], [10.19, 6.664, 17.346], [9.711, 2.267, 14.946], [9.67, 6.306, 11.961], [1.057, 1.199, 8.554], [6.973, 10.341, 8.565], [4.412, 6.795, 5.229], [4.245, 4.676, 7.731], [9.366, 8.758, 5.377], [4.045, 2.17, 8.314], [4.068, 6.506, 12.081], [7.913, 9.271, 5.957], [8.308, 4.665, 6.134], [7.144, 5.593, 5.33], [2.264, 9.379, 8.704], [3.632, 3.478, 12.072], [2.872, 6.86, 5.949], [5.365, 10.351, 8.207], [4.665, 6.586, 9.665], [7.734, 9.245, 7.606], [3.501, 8.787, 10.815], [6.051, 6.814, 5.744], [8.659, 1.86, 12.722], [7.751, 3.126, 6.108], [7.029, 9.355, 11.609], [5.802, 5.227, 13.873], [3.983, 8.709, 13.624], [4.673, 0.516, 14.78], [1.903, 3.441, 7.194], [1.212, 7.547, 10.529], [0.908, 4.65, 6.67], [1.47, 5.046, 11.69], [5.182, 9.63, 13.982], [0.64, 10.018, 6.688], [0.274, 8.526, 6.197], [4.538, 0.976, 7.356], [0.72, 1.168, 10.16], [1.712, 7.989, 5.559], [6.0, 8.983, 15.323], [6.018, 2.429, 18.92], [2.301, 5.866, 22.95], [10.193, 2.654, 20.699], [10.274, 2.371, 22.743], [9.194, 7.45, 20.542], [2.302, 9.367, 22.953], [10.144, 2.585, 17.123], [2.174, 1.102, 19.292], [1.135, 9.616, 18.885], [0.058, 5.909, 20.641], [7.053, 5.849, 18.99], [3.768, 9.366, 24.35], [6.432, 0.623, 23.248], [7.547, 2.374, 22.951], [5.02, 5.872, 22.766], [6.432, 7.621, 23.249], [0.761, 0.702, 21.005], [5.063, 0.62, 24.723], [8.73, 7.362, 17.632], [7.878, 4.123, 24.767], [10.472, 9.24, 20.494], [7.029, 2.212, 14.875], [8.419, 1.986, 20.162], [7.545, 9.372, 22.953], [1.372, 3.472, 16.362], [3.768, 2.365, 24.35], [9.024, 2.371, 24.331], [10.317, 7.621, 24.698], [7.876, 0.624, 24.766], [10.273, 5.87, 22.743], [3.767, 5.866, 24.348], [5.019, 9.371, 22.767], [1.129, 7.638, 21.107], [7.387, 3.992, 19.487], [2.62, 7.615, 24.767], [8.71, 9.706, 19.569], [2.62, 4.116, 24.766], [5.063, 7.617, 24.724], [1.188, 0.616, 23.231], [0.566, 2.446, 18.92], [1.095, 9.808, 16.684], [1.188, 4.116, 23.228], [6.844, 0.706, 17.194], [2.619, 0.616, 24.771], [4.744, 4.954, 15.662], [9.024, 5.87, 24.331], [4.869, 2.29, 20.608], [1.032, 4.174, 21.15], [10.318, 4.118, 24.699], [1.811, 0.42, 15.057], [10.315, 0.621, 24.699], [5.063, 4.12, 24.725], [6.406, 7.85, 21.096], [5.02, 2.373, 22.767], [6.206, 0.544, 20.969], [2.857, 5.506, 14.781], [4.952, 9.206, 20.632], [0.415, 6.094, 18.69], [2.302, 2.365, 22.953], [7.584, 7.701, 19.426], [1.187, 7.617, 23.228], [9.024, 9.37, 24.331], [7.339, 0.618, 19.202], [7.547, 5.871, 22.952], [6.503, 4.669, 16.456], [4.425, 3.04, 15.578], [7.878, 7.62, 24.765], [6.432, 4.122, 23.249], [10.273, 9.371, 22.743], [6.168, 3.861, 21.084], [3.098, 8.748, 16.851], [10.217, 9.565, 14.687], [1.411, 2.348, 11.032], [9.852, 5.386, 16.395], [2.835, 7.175, 18.099], [1.034, 4.522, 14.617], [8.36, 3.144, 17.745], [8.008, 6.773, 14.559], [3.752, 0.342, 20.327], [10.193, 0.654, 17.072], [1.74, 2.764, 13.877], [6.652, 2.695, 16.742], [3.826, 7.918, 19.695], [8.37, 4.282, 13.944], [2.988, 7.141, 13.617], [0.343, 0.752, 13.715], [5.341, 2.201, 13.913], [8.053, 2.495, 10.778], [8.413, 8.972, 12.229], [7.898, 5.967, 16.448], [3.2, 2.768, 19.78], [2.734, 2.042, 15.715], [7.266, 4.539, 10.069], [6.143, 9.282, 18.882], [2.594, 0.863, 17.382], [9.106, 4.438, 20.431], [9.38, 4.004, 11.103], [6.266, 2.962, 12.263], [5.12, 10.112, 16.786], [5.375, 4.641, 11.482], [9.391, 8.003, 13.578], [4.31, 6.123, 17.244]]}, "structure_after_r2SCAN": {"cell_angstrom": [10.5, 10.5, 30.0], "elements": "O Si Si Si O O O Si O O O O O O O Si O O Si Si O O Si O O Si O O Si O Si O Si O Si O O O Si O O O O O Si Si O O O Si O O O O Si O O Si O O O O O Si O Si O Si Si Si O O O O Hf O O O Hf Hf O Hf O Hf Hf O O Hf O O O O Hf O O O O Hf Hf O O O Hf O O Hf O O O O Hf O Hf Hf O O Hf Hf Hf O O O O O O O O O Hf O O Hf Hf Hf Hf O O O O Hf O O O O O O Po Po O O O O O Mg O O Mg Po Mg Po O Mg O Mg O O O O O O Po Po Mg O", "tags": "000101011001010100111011011100010111100000010000100101010111101011000101121212111112222212121112122222221121222112121211212212111121221211222111111111111111111111111111111111", "positions_angstrom": [[7.743, 0.365, 5.563], [9.655, 6.299, 8.181], [7.18, 1.645, 6.438], [8.812, 5.573, 10.966], [1.966, 5.513, 5.765], [2.633, 4.107, 9.577], [10.245, 7.582, 7.396], [2.175, 8.989, 10.26], [1.402, 10.286, 10.907], [6.762, 8.245, 5.368], [7.498, 1.3, 8.016], [9.792, 1.275, 10.373], [8.402, 5.485, 7.531], [6.378, 10.17, 12.778], [0.429, 5.288, 8.103], [8.906, 2.858, 14.26], [3.124, 0.401, 6.789], [3.268, 7.054, 7.527], [7.862, 5.752, 13.843], [2.508, 3.727, 11.129], [6.192, 8.112, 11.115], [9.973, 4.476, 5.811], [4.671, 7.627, 10.955], [1.443, 7.244, 13.258], [5.882, 6.712, 7.356], [1.114, 6.543, 11.845], [7.723, 5.962, 12.214], [7.203, 10.265, 10.162], [1.796, 0.036, 7.659], [5.55, 1.588, 6.238], [4.544, 6.226, 8.114], [1.592, 8.087, 16.803], [3.195, 3.532, 8.206], [9.122, 6.549, 9.67], [11.004, 7.01, 17.368], [10.327, 2.475, 15.048], [10.017, 6.368, 11.928], [1.057, 1.199, 8.554], [6.973, 10.341, 8.565], [4.412, 6.795, 5.229], [4.245, 4.676, 7.731], [9.366, 8.758, 5.377], [4.045, 2.17, 8.314], [4.195, 6.678, 12.146], [7.913, 9.271, 5.957], [8.308, 4.665, 6.134], [7.144, 5.593, 5.33], [2.264, 9.379, 8.704], [4.009, 3.515, 11.676], [2.872, 6.86, 5.949], [5.365, 10.351, 8.207], [4.687, 6.567, 9.682], [7.734, 9.245, 7.606], [3.709, 8.913, 10.769], [6.051, 6.814, 5.744], [9.133, 2.048, 12.864], [7.751, 3.126, 6.108], [7.178, 9.334, 11.568], [6.249, 5.466, 14.089], [4.317, 8.88, 13.98], [5.154, 0.744, 14.901], [1.903, 3.441, 7.194], [1.507, 7.543, 10.592], [0.908, 4.65, 6.67], [1.774, 5.021, 11.82], [5.566, 9.794, 14.15], [0.64, 10.018, 6.688], [0.274, 8.526, 6.197], [4.538, 0.976, 7.356], [0.863, 1.192, 10.191], [1.712, 7.989, 5.559], [6.553, 9.255, 15.434], [6.883, 2.726, 19.018], [3.237, 6.167, 23.046], [11.068, 2.958, 20.805], [11.21, 2.671, 22.839], [10.074, 7.745, 20.646], [3.238, 9.667, 23.049], [10.881, 2.701, 17.238], [3.066, 1.435, 19.442], [2.032, 9.887, 19.086], [0.915, 6.192, 20.725], [8.015, 6.15, 18.954], [4.704, 9.666, 24.446], [7.368, 0.923, 23.344], [8.483, 2.674, 23.047], [5.956, 6.172, 22.862], [7.368, 7.921, 23.344], [1.694, 1.015, 21.117], [5.999, 0.92, 24.819], [9.579, 7.759, 17.673], [8.814, 4.423, 24.863], [11.328, 9.524, 20.658], [7.644, 2.384, 15.077], [9.321, 2.296, 20.148], [8.481, 9.672, 23.049], [2.0, 3.609, 16.42], [4.704, 2.665, 24.446], [9.96, 2.671, 24.427], [11.253, 7.921, 24.794], [8.812, 0.924, 24.862], [11.209, 6.17, 22.839], [4.703, 6.166, 24.444], [5.955, 9.671, 22.863], [2.014, 7.918, 21.177], [8.275, 4.3, 19.567], [3.556, 7.915, 24.862], [9.582, 9.993, 19.704], [3.556, 4.416, 24.862], [5.999, 7.917, 24.819], [2.124, 0.916, 23.327], [1.404, 2.691, 19.008], [2.0, 10.081, 16.983], [2.124, 4.416, 23.324], [7.681, 0.97, 17.319], [3.555, 0.916, 24.867], [5.31, 5.165, 15.912], [9.96, 6.17, 24.426], [5.784, 2.585, 20.724], [1.91, 4.468, 21.227], [11.254, 4.418, 24.795], [2.268, 0.527, 15.16], [11.251, 0.921, 24.795], [5.999, 4.42, 24.82], [7.356, 8.155, 21.185], [5.956, 2.673, 22.863], [7.13, 0.851, 21.073], [3.422, 5.688, 14.923], [5.866, 9.484, 20.762], [1.174, 6.388, 18.736], [3.238, 2.665, 23.048], [8.488, 8.013, 19.493], [2.123, 7.917, 23.324], [9.96, 9.67, 24.427], [8.21, 0.892, 19.288], [8.483, 6.171, 23.047], [7.144, 4.952, 16.559], [5.037, 3.25, 15.798], [8.814, 7.921, 24.861], [7.368, 4.422, 23.345], [11.209, 9.671, 22.839], [7.072, 4.17, 21.165], [4.037, 9.064, 17.229], [10.468, 9.792, 14.298], [1.633, 2.333, 11.086], [10.634, 5.807, 16.36], [3.598, 7.5, 18.473], [1.691, 4.641, 14.689], [9.169, 3.509, 17.762], [8.5, 6.963, 14.653], [4.712, 0.608, 20.298], [10.934, 0.764, 17.242], [2.491, 2.972, 13.946], [7.384, 2.993, 16.927], [4.771, 8.099, 19.968], [8.865, 4.467, 14.056], [3.33, 7.328, 13.763], [0.872, 0.886, 13.748], [5.944, 2.398, 14.2], [8.28, 2.541, 10.994], [8.602, 8.932, 12.055], [8.633, 6.217, 16.608], [4.071, 3.049, 19.954], [3.38, 2.161, 15.68], [7.363, 4.611, 10.278], [6.991, 9.54, 18.953], [3.374, 1.144, 17.48], [9.968, 4.728, 20.564], [9.598, 4.088, 11.034], [6.588, 3.107, 12.504], [5.893, 10.418, 16.94], [5.698, 4.801, 11.707], [9.674, 8.159, 13.45], [4.824, 6.265, 17.526]]}, "run_times": ["melt and quench of 2 cells with the learned potential PET-MAD, 64 runs (174 atoms): 2,159 to 5,844 s each on 4 vCPUs (AMD EPYC, Intel Xeon).", "r²SCAN relaxation, 128 runs (174 atoms): 508 to 2,954 s each on 16 vCPUs (AMD EPYC, Intel Xeon).", "HSE06 single point, 4 runs (174 atoms): 959 to 1,443 s each on 16 vCPUs (AMD EPYC)."]}